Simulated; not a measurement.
{"formula": "Rb3UPu2Te6", "space_group": "C2/m", "property": "Bader charges", "method": {"name": "r²SCAN+rVV10, with Bader's analysis of the density", "program": "our DFT code", "known_error": "In our tests on over 100 crystals, our DFT code's and VASP's mean charges of an element differed by 0.01 e in the median, and by about 0.3 e at most, in perchlorates, where our DFT code's match a calculation with all the electrons."}, "notes": ["A Bader charge is not an oxidation state: in a salt it's usually smaller, and in an alloy it also counts how the atoms share the space.", "Our own script averages the atoms' charges, and gives any maximum of the density on a bond between two like atoms of a non-metal or metalloid to those atoms.", "The values leave out spin–orbit coupling.", "The remaining notes are on the crystal's structure and ground state.", "A partly filled 5f shell has several states in r²SCAN, and a calculation can end in one that is up to 0.1 eV per atom above the lowest, with another gap and another ranking of the magnetic orders.", "The ground state's moments on uranium and plutonium are the spins alone, without the orbital moments that spin–orbit coupling brings. The real moments on uranium and plutonium, and their order, may be quite different, or they may vanish.", "Spin–orbit coupling, which is left out, splits the 5f bands of uranium and plutonium, and may change the band gap markedly.", "r²SCAN+rVV10 can choose the wrong magnetic order, or give one to a crystal that really has none."], "caution": "The crystal's structure or ground state is in some doubt; see the notes after the results.", "values": {"mean_charges_e": {"Rb": 0.78, "U": 1.75, "Pu": 1.61, "Te": -1.22}, "mean_basin_volumes_Å3": {"Rb": 30.0, "U": 24.6, "Pu": 23.9, "Te": 50.4}}, "structure": {"cell": {"a": 7.96, "b": 13.95, "c": 8.798, "beta": 107.84}, "sites": [["Rb", "2a", 0, 0, 0], ["Rb", "4g", 0, 0.3331, 0], ["U", "2d", 0, 0.5, 0.5], ["Pu", "4h", 0, 0.1667, 0.5], ["Te", "4i", 0.2339, 0, 0.7049], ["Te", "8j", 0.2347, 0.3337, 0.7048]], "relaxed_in": "r²SCAN+rVV10", "starting_structure": "a calculated one from the Alexandria database"}, "ground_state": {"method": "r²SCAN+rVV10", "program": "our DFT code", "energy_above_hull_meV_per_atom": 1, "magnetic_order": "ferromagnetic", "kind_of_order_is_decided_in_this_method": false}, "notes_on_the_results": {"notes": ["The remaining notes are on the crystal's structure and ground state.", "The magnetic order is undecided, since the runs disagree on how the lowest states rank.", "The magnetic order is in doubt, since the runs that ranked the orders may have filled the orbitals differently.", "In r²SCAN+rVV10, a gap as narrow as this crystal's is often half the real one, or less."]}, "run_times": {"this_property": ["Our DFT code, r²SCAN+rVV10 single point with Bader charges (12 atoms, 192 k-points, spin-polarised): 51 min on 16 vCPUs (Intel Xeon)."]}}